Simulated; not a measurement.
{"formula": "LaGaSb2", "space_group": "C222_1", "property": "electric field gradients and quadrupole couplings", "method": {"name": "r²SCAN+rVV10", "program": "dft", "known_error": "In our tests on 74 crystals, 83 quadrupole couplings of various elements lay typically 10% from the measured ones, and within 25% four times in five, though small ones can be far off."}, "notes": ["The gradients are for atoms at rest. Vzz is the tensor's principal value of largest size. A coupling is the size of eQVzz/h, for the isotope's tabulated quadrupole moment Q (Stone, IAEA, INDC(NDS)-0833, 2021). A site's number counts its element's sites in the structure's order.", "Spin–orbit coupling is left out, which can move the gradients at and beside Sb. In our tests it moved some heavy elements' by next to nothing, and Bi's in Bi₂Se₃ by over half."], "caution": "Some of these results are doubtful; see the notes after them.", "structure": {"cell": {"a": 4.353, "b": 23.051, "c": 4.392}, "sites": [["La", "4b", 0, 0.1368, 0.25], ["Ga", "4a", 0.1496, 0, 0], ["Sb", "4b", 0, 0.413, 0.25], ["Sb", "4b", 0, 0.7504, 0.25]], "relaxed_in": "r²SCAN+rVV10", "starting_structure": "a calculated one from the Materials Project"}, "values": {"sites": {"La": {"Vzz_1e21_V_per_m2": -3.28, "asymmetry": 0.83, "isotope": "139La", "quadrupole_coupling_size_MHz": 16.4, "highest_NQR_line_MHz": 3.24}, "Ga": {"Vzz_1e21_V_per_m2": -6.34, "asymmetry": 0.26, "isotope": "69Ga", "quadrupole_coupling_size_MHz": 26.2, "highest_NQR_line_MHz": 13.2}, "Sb1": {"Vzz_1e21_V_per_m2": -14.2, "asymmetry": 0.2, "Vzz_axis": "at 88° to its shortest bond (to Ga)", "isotope": "121Sb", "quadrupole_coupling_size_MHz": 187, "highest_NQR_line_MHz": 55.6}, "Sb2": {"Vzz_1e21_V_per_m2": -44.5, "asymmetry": 0.02, "Vzz_axis": "along b", "isotope": "121Sb", "quadrupole_coupling_size_MHz": 584, "highest_NQR_line_MHz": 175}}}, "ground_state": {"method": "r²SCAN+rVV10", "program": "dft", "energy_above_hull_meV_per_atom": 35, "magnetic_order": "none"}, "notes_on_the_results": {"notes": ["By Löwdin's projections, Sb1's p orbital along the axis of Vzz holds 1.29 electrons, and the two across it 1.15 each on average; Sb2's p orbital along the axis of Vzz holds 1.41 electrons, and the two across it 0.99 each on average. These counts move charge from anions to cations, so they compare only between sites with like neighbours, and to about 0.03 electron. In our tests such counts followed large changes of a gradient, but not always those of about 10%.", "At La and Ga, a coarser mesh of k-points may change the gradient by up to a quarter, or by 0.04 × 10²¹ V/m² where it is small.", "Where the asymmetry is near 1, Vzz's sign and axis say little."]}, "run_times": {"this_property": ["r²SCAN+rVV10 single point with electric field gradients, 2 runs (8 atoms): 23 s (880 k-points) and 48 s (1,980 k-points) on 16 vCPUs (Intel Xeon).", "r²SCAN+rVV10 single point (8 atoms, 480 k-points): 13 s on 16 vCPUs (AMD EPYC).", "Together these used 22 vCPU-minutes."]}}